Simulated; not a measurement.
{"formula": "SrAuScSe3", "space_group": "P2_1/m", "property": "Seebeck coefficient against doping and temperature", "of": {"carriers": "holes"}, "method": {"name": "Boltzmann equation at a constant relaxation time, on HSE06's bands with spin–orbit coupling, as our own script fitted them to its levels and r²SCAN's", "program": "The DFT code and BoltzTraP2 26.3.1", "known_error": "In our tests on five undoped semimetals at 300 K, it had the wrong sign in two, and missed the measured coefficients by 8 to 79 μV/K, while it gave another, Fe₂VAl, a false gap of about 1 eV. In later tests with the DFT code on ScAs and WSi₂, whose bands overlap by over 1 eV, it had the right signs, and missed their small coefficients by up to 7 μV/K. In our tests on 16 doped crystals with gaps under 1 eV in r²SCAN, it missed 66 measured coefficients by 20 μV/K in the median, and nine in ten by under 70. Our checks add no k-points between the lines that a note describes, so a value can occasionally be off by several times what they show, above all where many bands cross near an edge, as in a supercell."}, "notes": ["The undoped values hang on the gap, and the coefficient above all on the assumption that electrons and holes have the same relaxation time. At 300 K they hold only for a perfect crystal, since a real one's defects can outnumber so few carriers.", "Each mass is that of one parabolic band with as many holes and the same conductivity or Seebeck coefficient. Those are of the holes alone, and count the undoped crystal's own among them.", "While one sign of carrier conducts, the coefficient depends on how the relaxation time changes with energy, and not on its length. The second set of values has scattering in proportion to the density of states, which in doped crystals missed measurements by more, nearly always falling short, and sometimes had the wrong sign.", "The highest power factor is sought among the dopings of 10¹⁷ to 10²¹ per cm³ that give the coefficient the carriers' own sign, and leave the Fermi level within 0.5 eV of the gap.", "Doping only moves the Fermi level in the static crystal's bands, which is crude at 10²¹ per cm³. Phonon drag and polarons are left out, and whether the crystal can be so doped or so heated isn't calculated."], "caution": "Some of these results are doubtful; see the notes after them.", "structure": {"cell": {"a": 8.034, "b": 4.033, "c": 9.32, "beta": 105.9}, "sites": [["Sr", "2e", 0.2157, 0.25, 0.2563], ["Au", "2e", 0.1138, 0.25, 0.5823], ["Sc", "2e", 0.6787, 0.25, 0.166], ["Se", "2e", 0.0946, 0.25, 0.8595], ["Se", "2e", 0.5617, 0.25, 0.8623], ["Se", "2e", 0.6982, 0.25, 0.4644]], "relaxed_in": "r²SCAN", "starting_structure": "a calculated one from the Open Quantum Materials Database"}, "values": {"net_doping_per_cm3": [1e+18, 1e+19, 1e+20, 1e+21], "seebeck_coefficient_microvolt_per_K": {"300 K": [438, 249, 101, 10], "600 K": [432, 344, 163, 22], "900 K": [16, 301, 202, 38]}, "seebeck_coefficient_with_scattering_by_density_of_states_microvolt_per_K": {"300 K": [368, 180, 55, 5], "600 K": [328, 278, 112, 10], "900 K": [-76, 217, 152, 18]}, "seebeck_coefficient_by_axis_microvolt_per_K": {"best conducting": {"300 K": [438, 248, 102, 16], "600 K": [474, 346, 166, 29], "900 K": [161, 342, 206, 44]}, "second": {"300 K": [447, 257, 106, -27], "600 K": [278, 345, 163, -30], "900 K": [-248, 155, 188, -14]}, "third": {"300 K": [424, 231, 63, 11], "600 K": [417, 304, 119, 33], "900 K": [135, 293, 168, 83]}}, "conductivity_over_relaxation_time_1e18_per_ohm_m_s": {"300 K": [0.062, 0.6, 5.1, 26], "600 K": [0.059, 0.5, 4.5, 25], "900 K": [0.29, 0.51, 4.0, 23]}, "conductivity_over_relaxation_time_by_axis_1e18_per_ohm_m_s": {"best conducting": {"300 K": [0.14, 1.4, 12, 67], "600 K": [0.13, 1.2, 11, 64], "900 K": [0.54, 1.2, 9.5, 60]}, "second": {"300 K": [0.031, 0.31, 2.8, 9.7], "600 K": [0.036, 0.27, 2.5, 8.9], "900 K": [0.31, 0.32, 2.1, 8.1]}, "third": {"300 K": [0.011, 0.11, 0.71, 1.9], "600 K": [0.0084, 0.07, 0.53, 1.8], "900 K": [0.029, 0.058, 0.42, 1.9]}}, "undoped_seebeck_coefficient_microvolt_per_K": {"300 K": -101, "600 K": -58, "900 K": -51}, "undoped_seebeck_coefficient_with_scattering_by_density_of_states_microvolt_per_K": {"300 K": -363, "600 K": -167, "900 K": -128}, "undoped_seebeck_coefficient_by_axis_microvolt_per_K": {"best conducting": {"300 K": 140, "600 K": 116, "900 K": 100}, "second": {"300 K": -574, "600 K": -360, "900 K": -290}, "third": {"300 K": null, "600 K": 90, "900 K": 81}}, "undoped_conductivity_over_relaxation_time_1e18_per_ohm_m_s": {"300 K": 8.8e-05, "600 K": 0.033, "900 K": 0.29}, "undoped_conductivity_over_relaxation_time_by_axis_1e18_per_ohm_m_s": {"best conducting": {"300 K": 0.00016, "600 K": 0.059, "900 K": 0.52}, "second": {"300 K": 8.4e-05, "600 K": 0.036, "900 K": 0.34}, "third": {"300 K": 1.6e-05, "600 K": 0.004, "900 K": 0.027}}, "undoped_carriers_of_each_sign_per_cm3": {"300 K": 620000000000000.0, "600 K": 2.9e+17, "900 K": 3e+18}, "fermi_level_below_the_valence_band_top_eV": {"300 K": [-0.07, 0.0, 0.1, 0.39], "600 K": [-0.19, -0.08, 0.07, 0.38], "900 K": [-0.26, -0.17, 0.03, 0.38]}, "conductivity_mass_in_electron_masses": {"300 K": [0.45, 0.47, 0.56, 1.1], "600 K": [0.56, 0.56, 0.62, 1.1], "900 K": [0.65, 0.66, 0.7, 1.2]}, "seebeck_mass_in_electron_masses": {"300 K": [0.65, 0.67, 0.78, 0.35], "600 K": [0.73, 0.73, 0.75, 0.37], "900 K": [0.71, 0.71, 0.71, 0.42]}, "highest_power_factor_over_relaxation_time_1e10_W_per_m_K2_s": {"300 K": 5.3, "600 K": 12, "900 K": 17}, "doping_at_that_power_factor_per_cm3": {"300 K": 7e+19, "600 K": 1e+20, "900 K": 1e+20}, "seebeck_coefficient_at_that_power_factor_microvolt_per_K": {"300 K": 123, "600 K": 158, "900 K": 172}, "gap_of_these_bands_eV": 0.5}, "ground_state": {"method": "r²SCAN", "program": "dft", "energy_above_hull_meV_per_atom": 66, "magnetic_order": "none"}, "notes_on_the_results": {"notes": ["The bands are r²SCAN's, corrected by a fit to HSE06's own levels at 48 k-points. Near the edges the fit misses a point that is left out of it by about 5 meV, on average.", "The bands have a gap of 0.50 eV, against a gap of 0.02 eV in r²SCAN with spin–orbit coupling. HSE06 was made self-consistent on a thin k-mesh, which can widen a narrow gap by about 0.05 eV.", "Within 0.3 eV of their top, the valence bands have maxima at Γ (one valley).", "The sums count the calculated bands' states within 1.2 eV of the band edges, with BoltzTraP2's limit on the Fermi function's argument (fd._FD_XMAX) set to 60. For the second set, our script finds the mean squared velocity at each energy in bins of 0.005 meV, on up to eight randomly shifted k-meshes.", "BoltzTraP2 interpolated the bands from 545 k-points that symmetry leaves distinct, and misses further points near the edges by about 1 meV. The crystal's lattice planes lie up to 9.0 Å apart, so each k-point near a band edge was put on a line of 12 across the zone, at right angles to those planes. As a check, the sums were repeated with lines of half as many, and with a Fourier series that is smoother from one line to the next, each time with other random shifts. That changes the given tables of Seebeck coefficients and conductivities by 3% or less, with a coefficient's size taken as at least 86 μV/K and at most 500. Any that it changes by over 5%, or doesn't give, is null, as is an axis's coefficient wherever its conductivity is. So is any mass or power factor that rests on one, or itself changes by over 10%, or whose best doping isn't settled.", "The undoped crystal's own electrons and holes change the coefficient by 10 μV/K or more up to 10¹⁸ per cm³ at 600 K and up to 10¹⁹ at 900 K, and the second set's often at heavier doping and lower temperature too. Those values hang on the gap, and on giving electrons and holes the same relaxation time.", "The values without an axis are for grains of all orientations side by side. In so low a symmetry the axes are the conductivity's principal ones, which are found anew at each doping and temperature. It can conduct under 5% as well along the third as it does at best, so the coefficient there is of little use, and a few carriers of the other sign can set it.", "The remaining notes are on the crystal's structure and ground state.", "In r²SCAN, a gap as narrow as this crystal's is often half the real one, or less."]}, "run_times": {"this_property": ["r²SCAN+SOC single point with band energies, 8 runs (12 atoms, 180 k-points): from 29 s (bands at 27 k-points) to 2.3 min (bands at 55 k-points) on 16 vCPUs, summing to 10 min.", "Gaussian-process model of a hybrid's correction to the bands, 4 runs: 1 to 2 s each on 4 vCPUs (AMD EPYC), summing to 5 s.", "HSE06+SOC single point with band energies, 4 runs (12 atoms, 12 k-points, light settings): from 96 s to 4.7 min (both of those: bands at 12 k-points) on 16 vCPUs, summing to 14 min.", "r²SCAN+SOC single point with band energies, 3 runs (12 atoms, 180 k-points): from 2.1 min (bands at 88 k-points) to 2.4 min (bands at 87 k-points) on 16 vCPUs (Intel Xeon), summing to 6.8 min.", "BoltzTraP2, band interpolation and Boltzmann transport, 3 runs (12 atoms, 7 bands): from 21 s (545 irreducible k-points) to 34 s (449 irreducible k-points) on 4 vCPUs (AMD EPYC), summing to 88 s.", "BoltzTraP2, band interpolation and search for valleys (12 atoms, 7 bands, 288 irreducible k-points): 9 s on 4 vCPUs (AMD EPYC).", "Together these used 8.4 vCPU-hours."]}}